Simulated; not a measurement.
{"formula": "Hf5Al3N", "space_group": "P6_3/mcm", "property": "surface energy and work function", "of": {"face": "(1 0 -1 0)", "termination": "Al, with Hf at 0.49 Å beneath it as cut"}, "method": {"name": "r²SCAN on a slab", "program": "dft", "known_error": "In our r²SCAN tests, work functions were 0.2 eV too low on average and up to 0.7 (37 faces of 16 crystals), and five elements' mean surface energies within 21% of measurement; compounds' are untested."}, "notes": ["The surface stress is rough: in our test on one face of a metal, it went from 0.8 to 1.9 N/m with the mesh and the thickness.", "The cut breaks 26.4 Hf–Al (2.83 to 2.99 Å), 17.6 Hf–Hf (3.51 Å) and 8.8 Al–Al (3.22 Å) bonds per nm², for the two new faces together.", "The slab is bare and stoichiometric. A learned potential (PET-OMat) chose its cut and starting positions, from which r²SCAN relaxed it, with its middle held. A reconstruction may have been missed, and no other thickness was tried.", "The values leave out spin–orbit coupling."], "structure": {"cell": {"a": 8.053, "c": 5.651}, "sites": [["Hf", "4d", "1/3", "2/3", 0], ["Hf", "6g", 0.225, 0, 0.25], ["Al", "6g", 0.5962, 0, 0.25], ["N", "2b", 0, 0, 0]], "relaxed_in": "r²SCAN", "starting_structure": "a calculated one from the Materials Project", "slab": {"atoms": 36, "thickness_A": 13.9, "surface_cell": {"a": 5.65, "b": 8.05, "gamma": 90.0}}}, "values": {"surface_energy_J_per_m2": 1.91, "work_function_eV": 4.64, "tensile_surface_stress_averaged_over_directions_N_per_m": 3.4, "outer_atoms_move_out_from_slab_middle_A": {"Al": 0.08}}, "ground_state": {"method": "r²SCAN", "program": "dft", "energy_above_hull_meV_per_atom": 50, "magnetic_order": "none"}, "run_times": {"this_property": ["The learned potential PET-OMat, first guess at the structure, which DFT may not use (18 atoms): 7 s on 4 vCPUs (AMD EPYC).", "The learned potential PET-OMat, screening and relaxations of candidate slabs, 4 runs (at most 112 atoms): from 95 s (1 face) to 4.1 min (12 faces) on 16 vCPUs (AMD EPYC), summing to 9.3 min.", "r²SCAN relaxation in a fixed cell, 6 runs (cell with vacuum): from 27 s (36 atoms, 25 k-points, 5 steps) to 8.5 min (108 atoms, 15 k-points, 7 steps) on 16 vCPUs (AMD EPYC), summing to 17 min.", "r²SCAN single point, 11 runs: from 12 s (18 atoms, 588 k-points) to 7.7 min (108 atoms, 28 k-points, cell with vacuum) on 16 vCPUs (AMD EPYC), summing to 21 min.", "Together these used 13 vCPU-hours.", "These runs were for 6 cuts of its faces together."]}}